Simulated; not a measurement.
{"formula": "Sr3TeS2", "space_group": "P-3m1", "property": "electric field gradients and quadrupole couplings", "method": {"name": "r²SCAN+rVV10", "program": "dft", "known_error": "In our tests on 74 crystals, 83 quadrupole couplings of various elements lay typically 10% from the measured ones, and within 25% four times in five, though small ones can be far off."}, "notes": ["The gradients are for atoms at rest. Vzz is the tensor's principal value of largest size. A coupling is the size of eQVzz/h, for the isotope's tabulated quadrupole moment Q (Stone, IAEA, INDC(NDS)-0833, 2021). A site's number counts its element's sites in the structure's order.", "Spin–orbit coupling is left out, which can move the gradients at and beside Te. In our tests it moved some heavy elements' by next to nothing, and Bi's in Bi₂Se₃ by over half.", "The remaining notes are on the crystal's structure and ground state.", "The gap in r²SCAN+rVV10 is typically 20 to 30% too narrow, by our tests.", "With spin–orbit coupling a gap in r²SCAN+rVV10 is usually too narrow, so it needn't be nearer the real one than the gap without."], "structure": {"cell": {"a": 4.396, "c": 10.84}, "sites": [["Sr", "1a", 0, 0, 0], ["Sr", "2d", "1/3", "2/3", 0.3116], ["Te", "1b", 0, 0, 0.5], ["S", "2d", "1/3", "2/3", 0.8441]], "relaxed_in": "r²SCAN+rVV10", "starting_structure": "a calculated one from the Open Quantum Materials Database"}, "values": {"sites": {"Sr1": {"Vzz_1e21_V_per_m2": 1.39, "asymmetry": 0.0, "isotope": "87Sr", "quadrupole_coupling_size_MHz": 10.3, "highest_NQR_line_MHz": 1.71}, "Sr2": {"Vzz_1e21_V_per_m2": -0.21, "asymmetry": 0.0, "isotope": "87Sr", "quadrupole_coupling_size_MHz": 1.55, "highest_NQR_line_MHz": 0.258}, "Te": {"Vzz_1e21_V_per_m2": 7.87, "asymmetry": 0.0}, "S": {"Vzz_1e21_V_per_m2": -0.87, "asymmetry": 0.0, "Vzz_axis": "along c", "isotope": "33S", "quadrupole_coupling_size_MHz": 1.46, "highest_NQR_line_MHz": 0.728}}}, "ground_state": {"method": "r²SCAN+rVV10", "program": "dft", "energy_above_hull_meV_per_atom": 37, "magnetic_order": "none"}, "notes_on_the_results": {"notes": ["By Löwdin's projections, S's p orbital along the axis of Vzz holds 1.63 electrons, and the two across it 1.61 each on average. These counts move charge from anions to cations, so they compare only between sites with like neighbours, and to about 0.03 electron. In our tests an imbalance of under 0.2 electron followed the gradient poorly."]}, "run_times": {"this_property": ["r²SCAN+rVV10 single point with electric field gradients (6 atoms, 243 k-points): 6 s on 4 vCPUs (AMD EPYC).", "r²SCAN+rVV10 single point (6 atoms, 243 k-points): 6 s on 4 vCPUs (AMD EPYC).", "Together these used 48 vCPU-seconds."]}}